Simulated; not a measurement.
{"formula": "Na3Ca3GaP4", "space_group": "P6_3mc", "property": "surface energy and band edges", "of": {"face": "(1 1 -2 0)", "termination": "Na (out of NaCaP), with CaP (out of NaCaP) at 0.75 Å and NaCaGaP2 at 2.70 Å beneath it as cut"}, "method": {"name": "r²SCAN on a slab, with HSE06 for the band edges that are marked so", "program": "dft", "known_error": "In our tests on ten faces, ionisation energies were on average 0.4 eV off in HSE06 and 0.8 in r²SCAN, and up to 1.1 and 1.7 too low (MgO), and seven faces' affinities 0.3 and 0.4 eV off on average, and up to 0.9 and 1.2; the surface energy is untested."}, "notes": ["The cut isn't flat, but goes round some atoms.", "The slab is bare and stoichiometric. A learned potential (PET-OMat) chose its cut and starting positions, from which r²SCAN relaxed it, with its middle held. A reconstruction may have been missed.", "The remaining notes are on the crystal's structure and ground state.", "The gap in r²SCAN is typically 20 to 30% too narrow, by our tests."], "values": {"surface_energy_J_per_m2": 0.62, "ionisation_energy_eV": 2.53, "electron_affinity_eV": 1.39, "ionisation_energy_hse06_eV": 2.72, "electron_affinity_hse06_eV": 1.22, "gap_at_face_eV": 1.14, "tensile_surface_stress_averaged_over_directions_N_per_m": 0.0, "outer_atoms_move_out_from_slab_middle_A": {"Na": -0.14}}, "structure": {"cell": {"a": 9.15, "c": 7.017}, "sites": [["Na", "6c", 0.1364, 0.8636, 0], ["Ca", "6c", 0.4757, 0.5243, 0.3272], ["Ga", "2b", "1/3", "2/3", 0.7064], ["P", "2b", "1/3", "2/3", 0.0551], ["P", "6c", 0.1913, 0.8087, 0.5998]], "relaxed_in": "r²SCAN", "starting_structure": "a measured one from the Crystallography Open Database", "slab": {"atoms": 110, "thickness_A": 22.9, "surface_cell": {"a": 7.02, "b": 15.85, "gamma": 90.0}}}, "ground_state": {"method": "r²SCAN", "program": "dft", "energy_above_hull_meV_per_atom": 0, "magnetic_order": "none"}, "notes_on_the_results": {"notes": ["The cut breaks 7.2 Ca–P (3.16 Å) and 7.2 Na–P (2.79 Å) bonds per nm², besides 3.6 Ca–P (3.42 Å) contacts, for the two new faces together."]}, "run_times": {"this_property": ["The learned potential PET-OMat, first guess at the structure, which DFT may not use (22 atoms): 7 s on 4 vCPUs (AMD EPYC).", "The learned potential PET-OMat, screening and relaxations of candidate slabs, 3 runs (at most 128 atoms): from 70 s (1 face) to 5.3 min (12 faces) on 16 vCPUs, summing to 8.2 min.", "r²SCAN relaxation in a fixed cell, 6 runs (cell with vacuum): from 34 s (44 atoms, 6 k-points, 5 steps) to 7.8 min (132 atoms, 6 k-points, 6 steps) on 16 vCPUs (Intel Xeon), summing to 15 min.", "r²SCAN single point, 14 runs: from 21 s (44 atoms, 9 k-points, cell with vacuum) to 16 min (132 atoms, 24 k-points, cell with vacuum) on 16 vCPUs, summing to 40 min.", "r²SCAN single point, 5 runs: from 26 s (22 atoms, 36 k-points) to 96 s (44 atoms, 4 k-points, cell with vacuum) on 4 vCPUs (Intel Xeon), summing to 4.5 min.", "r²SCAN single point with band energies, 3 runs (bands at 14 k-points, cell with vacuum): from 91 s (66 atoms, 9 k-points) to 13 min (132 atoms, 8 k-points) on 16 vCPUs (Intel Xeon), summing to 25 min.", "r²SCAN single point with band energies, 2 runs (22 atoms, bands at 1 k-point): 29 s (3×3×3 k-mesh) and 35 s (36 k-points) on 4 vCPUs (Intel Xeon).", "HSE06 single point, 3 runs: from 41 s (22 atoms, 36 k-points) to 2.5 min (66 atoms, 2 k-points, cell with vacuum) on 16 vCPUs (Intel Xeon), summing to 4.3 min.", "Together these used 25 vCPU-hours.", "These runs were for 4 cuts of its faces together."]}}